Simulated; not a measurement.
{"formula": "Sc4Rh2Zn", "space_group": "R-3m", "property": "electric field gradients and quadrupole couplings", "method": {"name": "r²SCAN", "program": "dft", "known_error": "In our tests on 74 crystals, 83 quadrupole couplings of various elements lay typically 10% from the measured ones, and within 25% four times in five, though small ones can be far off."}, "notes": ["The gradients are for atoms at rest. Vzz is the tensor's principal value of largest size. A coupling is the size of eQVzz/h, for the isotope's tabulated quadrupole moment Q (Stone, IAEA, INDC(NDS)-0833, 2021). A site's number counts its element's sites in the structure's order."], "caution": "Some of these results are doubtful; see the notes after them.", "values": {"sites": {"Sc1": {"Vzz_1e21_V_per_m2": -2.79, "asymmetry": 0.0, "Vzz_axis": "along c (along its bonds to Rh and Zn)", "isotope": "45Sc", "quadrupole_coupling_size_MHz": 14.8, "highest_NQR_line_MHz": 3.18}, "Sc2": {"Vzz_1e21_V_per_m2": 2.6, "asymmetry": 0.0, "Vzz_axis": "along c (towards a neighbouring Rh)", "isotope": "45Sc", "quadrupole_coupling_size_MHz": 13.8, "highest_NQR_line_MHz": 2.96}, "Rh": {"Vzz_1e21_V_per_m2": 1.82, "asymmetry": 0.0}, "Zn": {"Vzz_1e21_V_per_m2": -0.34, "asymmetry": 0.0, "isotope": "67Zn", "quadrupole_coupling_size_MHz": 0.993, "highest_NQR_line_MHz": 0.298}}}, "structure": {"cell": {"a": 4.585, "c": 21.942}, "sites": [["Sc", "6c", 0, 0, 0.1295], ["Sc", "6c", 0, 0, 0.381], ["Rh", "6c", 0, 0, 0.2537], ["Zn", "3a", 0, 0, 0]], "relaxed_in": "r²SCAN", "starting_structure": "a calculated one from the Alexandria database"}, "ground_state": {"method": "r²SCAN", "program": "dft", "energy_above_hull_meV_per_atom": 62, "magnetic_order": "none"}, "notes_on_the_results": {"notes": ["At Rh and Zn, a coarser mesh of k-points may change the gradient by up to a quarter, or by 0.04 × 10²¹ V/m² where it is small."]}, "run_times": {"this_property": ["r²SCAN single point with electric field gradients (7 atoms, 2,916 k-points): 16 s on 16 vCPUs (AMD EPYC).", "r²SCAN single point with electric field gradients (7 atoms, 1,372 k-points): 22 s on 4 vCPUs (AMD EPYC).", "Together these used 5.7 vCPU-minutes."]}}